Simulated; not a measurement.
{"material": "amorphous Sc₀.₇B₀.₃O₀.₉₁N₀.₃₉ on GaN", "family": "amorphous insulators on GaN and silicon carbide", "design": {"channel": "GaN", "host": "Sc", "guest": "B", "share": 0.3, "nitrogen": 0.3}, "what": "one periodic stack of amorphous Sc₀.₇B₀.₃O₀.₉₁N₀.₃₉ and GaN(0001), with two interfaces", "formula": "Ga120Sc37B16H18N143O54", "method": "Quenched from the melt with the learned potential PET-MAD, and partly relaxed in r²SCAN with the channel's inner planes held. The barriers use this stack's line-up, HSE06 edges for the channel, and dielectric-dependent PBE0 edges for the vibrating glass. The channel is two mirrored halves, whose backs are capped with hydrogen and face each other across a gap.", "check_against_measurements": {"summary": "Barriers for holes were compared with 18 photoemission values from three groups, mostly of simple oxides on GaN. A change of insulator within one group's values was 0.63 eV off, against 1.03 eV for predicting no change, but among the metal oxides alone it was hardly better than predicting no change. Barriers for electrons failed the same check (1.6 eV off, no better than no change), and oxynitrides, the interface's own dipole and the other properties are unchecked.", "properties": {"barrier for holes": {"bar": "missed, with an error in a change of 0.63 eV, where 0.5 was allowed and predicting no change gives 1.03", "least_change_taken_as_resolved": "0.65 eV"}}, "failed": {"barrier for electrons": "an error in a change of 1.63 eV, against a bar of 0.50 and 1.60 for predicting no change"}}, "known_limit": "Against 12 measured cases on GaN and SiC, ten of this method's conduction edges were within about 0.8 eV, as often high as low. MgO's was about 3 eV too low, and that of an oxide of Al and Ti 1.5 eV too high. So a change in the barrier for electrons between insulators was no better than predicting none.", "caveats": ["By our own rule, a cell is partly crystallised if its cations' strongest Bragg peak is over half a perfect crystal's. Glassy ones have 0.15 to 0.4 of it, and some lie between.", "The hybrid's gaps of these glasses can miss those of real films by about 2 eV either way. Silica's is 9.9 eV against a measured 8.9 (Afanas'ev and Stesmans, 2000), and MgO's barriers on GaN are 2.3 eV for holes and 0.1 for electrons, against a measured 1.2 and 2.8 (Supardan and colleagues, 2019)."], "quench_ps": 13.8, "partly_crystallised": false, "strongest_bragg_peak_of_the_cations": 0.334, "barriers_ev": {"electrons": 1.852, "holes": -0.09}, "r2scan_gap_at_one_k_point_ev": 1.863, "largest_force_left_ev_angstrom": 0.086, "structure_from_learned_potential": {"lattice_angstrom": [[9.567, 5.524, 0.0], [-9.567, 5.524, 0.0], [0.0, 0.0, 47.5]], "sites_fractional": [["Ga", 0.0045, 0.4978, 0.5934], ["Ga", 0.1602, 0.8243, 0.5946], ["Ga", 0.9934, 0.9953, 0.5895], ["Ga", 0.1669, 0.3316, 0.5898], ["Ga", 0.3397, 0.6689, 0.5921], ["Ga", 0.3318, 0.1641, 0.5936], ["Ga", 0.499, 0.5015, 0.5834], ["Ga", 0.665, 0.8325, 0.5879], ["Ga", 0.4989, 0.9959, 0.5899], ["Ga", 0.6733, 0.3433, 0.594], ["Ga", 0.8335, 0.6636, 0.5869], ["Ga", 0.8329, 0.1642, 0.5895], ["N", 0.1691, 0.664, 0.5787], ["N", 0.3295, 0.9973, 0.5793], ["N", 0.1659, 0.162, 0.5787], ["N", 0.3316, 0.4987, 0.576], ["N", 0.4995, 0.8337, 0.5746], ["N", 0.5, 0.3319, 0.5792], ["N", 0.6662, 0.666, 0.5755], ["N", 0.8332, 0.9999, 0.5747], ["N", 0.6657, 0.171, 0.5798], ["N", 0.8391, 0.4979, 0.577], ["N", 0.0008, 0.8328, 0.577], ["N", 0.9997, 0.3315, 0.5773], ["Ga", 0.1669, 0.6665, 0.5372], ["Ga", 0.3319, 0.9986, 0.5372], ["Ga", 0.1669, 0.1658, 0.5365], ["Ga", 0.3315, 0.5007, 0.5349], ["Ga", 0.4992, 0.8331, 0.535], ["Ga", 0.5, 0.3307, 0.536], ["Ga", 0.6677, 0.6683, 0.5342], ["Ga", 0.8336, 0.0004, 0.5348], ["Ga", 0.6664, 0.1671, 0.5368], ["Ga", 0.8348, 0.4985, 0.536], ["Ga", 0.0018, 0.8342, 0.5359], ["Ga", 0.9998, 0.3339, 0.5362], ["N", 0.0, 0.5, 0.5225], ["N", 0.1667, 0.8333, 0.5225], ["N", 0.0, 0.0, 0.5225], ["N", 0.1667, 0.3333, 0.5225], ["N", 0.3333, 0.6667, 0.5225], ["N", 0.3333, 0.1667, 0.5225], ["N", 0.5, 0.5, 0.5225], ["N", 0.6667, 0.8333, 0.5225], ["N", 0.5, 0.0, 0.5225], ["N", 0.6667, 0.3333, 0.5225], ["N", 0.8333, 0.6667, 0.5225], ["N", 0.8333, 0.1667, 0.5225], ["Ga", 0.0, 0.5, 0.4813], ["Ga", 0.1667, 0.8333, 0.4813], ["Ga", 0.0, 0.0, 0.4813], ["Ga", 0.1667, 0.3333, 0.4813], ["Ga", 0.3333, 0.6667, 0.4813], ["Ga", 0.3333, 0.1667, 0.4813], ["Ga", 0.5, 0.5, 0.4813], ["Ga", 0.6667, 0.8333, 0.4813], ["Ga", 0.5, 0.0, 0.4813], ["Ga", 0.6667, 0.3333, 0.4813], ["Ga", 0.8333, 0.6667, 0.4813], ["Ga", 0.8333, 0.1667, 0.4813], ["N", 0.1667, 0.6667, 0.4679], ["N", 0.3333, 1.0, 0.4679], ["N", 0.1667, 0.1667, 0.4679], ["N", 0.3333, 0.5, 0.4679], ["N", 0.5, 0.8333, 0.4679], ["N", 0.5, 0.3333, 0.4679], ["N", 0.6667, 0.6667, 0.4679], ["N", 0.8333, 1.0, 0.4679], ["N", 0.6667, 0.1667, 0.4679], ["N", 0.8333, 0.5, 0.4679], ["N", 0.0, 0.8333, 0.4679], ["N", 1.0, 0.3333, 0.4679], ["Ga", 0.1667, 0.6667, 0.4267], ["Ga", 0.3333, 1.0, 0.4267], ["Ga", 0.1667, 0.1667, 0.4267], ["Ga", 0.3333, 0.5, 0.4267], ["Ga", 0.5, 0.8333, 0.4267], ["Ga", 0.5, 0.3333, 0.4267], ["Ga", 0.6667, 0.6667, 0.4267], ["Ga", 0.8333, 1.0, 0.4267], ["Ga", 0.6667, 0.1667, 0.4267], ["Ga", 0.8333, 0.5, 0.4267], ["Ga", 0.0, 0.8333, 0.4267], ["Ga", 1.0, 0.3333, 0.4267], ["N", 0.0, 0.5, 0.4132], ["N", 0.1667, 0.8333, 0.4132], ["N", 0.0, 0.0, 0.4132], ["N", 0.1667, 0.3333, 0.4132], ["N", 0.3333, 0.6667, 0.4132], ["N", 0.3333, 0.1667, 0.4132], ["N", 0.5, 0.5, 0.4132], ["N", 0.6667, 0.8333, 0.4132], ["N", 0.5, 0.0, 0.4132], ["N", 0.6667, 0.3333, 0.4132], ["N", 0.8333, 0.6667, 0.4132], ["N", 0.8333, 0.1667, 0.4132], ["Ga", 0.0, 0.5, 0.372], ["Ga", 0.1667, 0.8333, 0.372], ["Ga", 0.0, 0.0, 0.372], ["Ga", 0.1667, 0.3333, 0.372], ["Ga", 0.3333, 0.6667, 0.372], ["Ga", 0.3333, 0.1667, 0.372], ["Ga", 0.5, 0.5, 0.372], ["Ga", 0.6667, 0.8333, 0.372], ["Ga", 0.5, 0.0, 0.372], ["Ga", 0.6667, 0.3333, 0.372], ["Ga", 0.8333, 0.6667, 0.372], ["Ga", 0.8333, 0.1667, 0.372], ["N", 0.1667, 0.6667, 0.3585], ["N", 0.3333, 1.0, 0.3585], ["N", 0.1667, 0.1667, 0.3585], ["N", 0.3333, 0.5, 0.3585], ["N", 0.5, 0.8333, 0.3585], ["N", 0.5, 0.3333, 0.3585], ["N", 0.6667, 0.6667, 0.3585], ["N", 0.8333, 1.0, 0.3585], ["N", 0.6667, 0.1667, 0.3585], ["N", 0.8333, 0.5, 0.3585], ["N", 0.0, 0.8333, 0.3585], ["N", 1.0, 0.3333, 0.3585], ["H", 0.3333, 1.0, 0.337], ["H", 0.1667, 0.1667, 0.337], ["H", 0.3333, 0.5, 0.337], ["H", 0.5, 0.8333, 0.337], ["H", 0.6667, 0.6667, 0.337], ["H", 0.6667, 0.1667, 0.337], ["H", 0.8333, 0.5, 0.337], ["H", 0.0, 0.8333, 0.337], ["H", 1.0, 0.3333, 0.337], ["Ga", 0.9955, 0.5007, 0.0012], ["Ga", 0.1637, 0.8338, 0.0008], ["Ga", 0.9991, 0.0009, 0.9981], ["Ga", 0.1657, 0.3293, 0.0058], ["Ga", 0.3285, 0.6671, 0.0028], ["Ga", 0.3316, 0.1655, 0.0], ["Ga", 0.4978, 0.4991, 0.0001], ["Ga", 0.6655, 0.8348, 0.9975], ["Ga", 0.5016, 0.0012, 0.0003], ["Ga", 0.6655, 0.3358, 0.0006], ["Ga", 0.8306, 0.6651, 0.9989], ["Ga", 0.8409, 0.1783, 0.9959], ["N", 0.1611, 0.6672, 0.0146], ["N", 0.3339, 0.9988, 0.0135], ["N", 0.1647, 0.1588, 0.015], ["N", 0.335, 0.5019, 0.0148], ["N", 0.5001, 0.8334, 0.0135], ["N", 0.4991, 0.3341, 0.0133], ["N", 0.6649, 0.6692, 0.012], ["N", 0.8316, 0.0049, 0.0107], ["N", 0.67, 0.1704, 0.012], ["N", 0.8292, 0.5004, 0.0148], ["N", 0.9954, 0.8331, 0.0128], ["N", 0.9994, 0.3362, 0.0145], ["Ga", 0.1654, 0.6666, 0.0554], ["Ga", 0.3336, 0.9997, 0.0547], ["Ga", 0.1662, 0.1638, 0.0555], ["Ga", 0.3346, 0.5008, 0.0556], ["Ga", 0.501, 0.8337, 0.0547], ["Ga", 0.5, 0.3334, 0.0547], ["Ga", 0.6669, 0.6677, 0.054], ["Ga", 0.8333, 0.0012, 0.0532], ["Ga", 0.6681, 0.1675, 0.054], ["Ga", 0.8328, 0.5004, 0.0553], ["Ga", 0.9991, 0.8335, 0.0542], ["Ga", 0.9984, 0.3333, 0.0552], ["N", 0.0, 0.5, 0.0682], ["N", 0.1667, 0.8333, 0.0682], ["N", 0.0, 0.0, 0.0682], ["N", 0.1667, 0.3333, 0.0682], ["N", 0.3333, 0.6667, 0.0682], ["N", 0.3333, 0.1667, 0.0682], ["N", 0.5, 0.5, 0.0682], ["N", 0.6667, 0.8333, 0.0682], ["N", 0.5, 0.0, 0.0682], ["N", 0.6667, 0.3333, 0.0682], ["N", 0.8333, 0.6667, 0.0682], ["N", 0.8333, 0.1667, 0.0682], ["Ga", 0.0, 0.5, 0.1094], ["Ga", 0.1667, 0.8333, 0.1094], ["Ga", 0.0, 0.0, 0.1094], ["Ga", 0.1667, 0.3333, 0.1094], ["Ga", 0.3333, 0.6667, 0.1094], ["Ga", 0.3333, 0.1667, 0.1094], ["Ga", 0.5, 0.5, 0.1094], ["Ga", 0.6667, 0.8333, 0.1094], ["Ga", 0.5, 0.0, 0.1094], ["Ga", 0.6667, 0.3333, 0.1094], ["Ga", 0.8333, 0.6667, 0.1094], ["Ga", 0.8333, 0.1667, 0.1094], ["N", 0.1667, 0.6667, 0.1228], ["N", 0.3333, 1.0, 0.1228], ["N", 0.1667, 0.1667, 0.1228], ["N", 0.3333, 0.5, 0.1228], ["N", 0.5, 0.8333, 0.1228], ["N", 0.5, 0.3333, 0.1228], ["N", 0.6667, 0.6667, 0.1228], ["N", 0.8333, 1.0, 0.1228], ["N", 0.6667, 0.1667, 0.1228], ["N", 0.8333, 0.5, 0.1228], ["N", 0.0, 0.8333, 0.1228], ["N", 1.0, 0.3333, 0.1228], ["Ga", 0.1667, 0.6667, 0.164], ["Ga", 0.3333, 1.0, 0.164], ["Ga", 0.1667, 0.1667, 0.164], ["Ga", 0.3333, 0.5, 0.164], ["Ga", 0.5, 0.8333, 0.164], ["Ga", 0.5, 0.3333, 0.164], ["Ga", 0.6667, 0.6667, 0.164], ["Ga", 0.8333, 1.0, 0.164], ["Ga", 0.6667, 0.1667, 0.164], ["Ga", 0.8333, 0.5, 0.164], ["Ga", 0.0, 0.8333, 0.164], ["Ga", 1.0, 0.3333, 0.164], ["N", 0.0, 0.5, 0.1775], ["N", 0.1667, 0.8333, 0.1775], ["N", 0.0, 0.0, 0.1775], ["N", 0.1667, 0.3333, 0.1775], ["N", 0.3333, 0.6667, 0.1775], ["N", 0.3333, 0.1667, 0.1775], ["N", 0.5, 0.5, 0.1775], ["N", 0.6667, 0.8333, 0.1775], ["N", 0.5, 0.0, 0.1775], ["N", 0.6667, 0.3333, 0.1775], ["N", 0.8333, 0.6667, 0.1775], ["N", 0.8333, 0.1667, 0.1775], ["Ga", 0.0, 0.5, 0.2187], ["Ga", 0.1667, 0.8333, 0.2187], ["Ga", 0.0, 0.0, 0.2187], ["Ga", 0.1667, 0.3333, 0.2187], ["Ga", 0.3333, 0.6667, 0.2187], ["Ga", 0.3333, 0.1667, 0.2187], ["Ga", 0.5, 0.5, 0.2187], ["Ga", 0.6667, 0.8333, 0.2187], ["Ga", 0.5, 0.0, 0.2187], ["Ga", 0.6667, 0.3333, 0.2187], ["Ga", 0.8333, 0.6667, 0.2187], ["Ga", 0.8333, 0.1667, 0.2187], ["N", 0.1667, 0.6667, 0.2322], ["N", 0.3333, 1.0, 0.2322], ["N", 0.1667, 0.1667, 0.2322], ["N", 0.3333, 0.5, 0.2322], ["N", 0.5, 0.8333, 0.2322], ["N", 0.5, 0.3333, 0.2322], ["N", 0.6667, 0.6667, 0.2322], ["N", 0.8333, 1.0, 0.2322], ["N", 0.6667, 0.1667, 0.2322], ["N", 0.8333, 0.5, 0.2322], ["N", 0.0, 0.8333, 0.2322], ["N", 1.0, 0.3333, 0.2322], ["H", 0.3333, 1.0, 0.2537], ["H", 0.1667, 0.1667, 0.2537], ["H", 0.3333, 0.5, 0.2537], ["H", 0.5, 0.8333, 0.2537], ["H", 0.6667, 0.6667, 0.2537], ["H", 0.6667, 0.1667, 0.2537], ["H", 0.8333, 0.5, 0.2537], ["H", 0.0, 0.8333, 0.2537], ["H", 1.0, 0.3333, 0.2537], ["O", 0.9717, 0.9913, 0.7244], ["B", 0.6633, 0.8393, 0.8536], ["Sc", 0.1808, 0.1311, 0.886], ["N", 0.2001, 0.4913, 0.6773], ["O", 0.695, 0.3673, 0.9587], ["Sc", 0.4329, 0.8259, 0.8186], ["O", 0.6968, 0.398, 0.6319], ["Sc", 0.3308, 0.9904, 0.9376], ["O", 0.7131, 0.9263, 0.7421], ["O", 0.374, 0.5829, 0.9104], ["O", 0.321, 0.4896, 0.7428], ["N", 0.5231, 0.9927, 0.9595], ["O", 0.7017, 0.4829, 0.8442], ["O", 0.0292, 0.3151, 0.8565], ["N", 0.5435, 0.4954, 0.902], ["O", 0.1049, 0.9284, 0.6811], ["N", 0.8199, 0.6287, 0.9588], ["O", 0.2187, 0.6462, 0.8703], ["B", 0.0956, 0.2796, 0.8359], ["O", 0.347, 0.1522, 0.6332], ["Sc", 0.5141, 0.1038, 0.876], ["O", 0.9747, 0.1571, 0.681], ["O", 0.8836, 0.6976, 0.7289], ["Sc", 0.5398, 0.5185, 0.8517], ["Sc", 0.7832, 0.9656, 0.8002], ["O", 0.2566, 0.2725, 0.9174], ["B", 0.5199, 0.835, 0.6306], ["Sc", 0.3191, 0.9547, 0.6525], ["B", 0.9778, 0.2582, 0.794], ["N", 0.5891, 0.8506, 0.6858], ["O", 0.7256, 0.1491, 0.7135], ["N", 0.1321, 0.8039, 0.6341], ["Sc", 0.3165, 0.2013, 0.8249], ["Sc", 0.5164, 0.7349, 0.7544], ["B", 0.1886, 0.8542, 0.8236], ["O", 0.257, 0.2019, 0.7852], ["Sc", 0.1212, 0.0578, 0.7579], ["Sc", 0.124, 0.118, 0.6939], ["O", 0.3534, 0.7581, 0.7407], ["N", 0.5521, 0.9227, 0.7851], ["N", 0.9552, 0.4927, 0.9603], ["Sc", 0.8187, 0.8158, 0.7495], ["O", 0.3468, 0.4524, 0.8709], ["N", 0.7663, 0.9741, 0.8439], ["N", 0.6947, 0.0864, 0.9001], ["B", 0.9704, 0.3768, 0.947], ["O", 0.9776, 0.0953, 0.8998], ["O", 0.1908, 0.3485, 0.6279], ["Sc", 0.417, 0.7728, 0.8872], ["O", 0.0229, 0.687, 0.9118], ["O", 0.8192, 0.7947, 0.9151], ["Sc", 0.3961, 0.3882, 0.7146], ["N", 0.3348, 0.818, 0.6805], ["Sc", 0.9881, 0.8262, 0.9355], ["O", 0.8555, 0.1338, 0.6283], ["B", 0.4607, 0.8348, 0.6841], ["O", 0.2387, 0.2101, 0.7277], ["O", 0.3586, 0.1619, 0.9621], ["Sc", 0.7762, 0.9488, 0.9092], ["O", 0.1644, 0.9692, 0.9086], ["Sc", 0.0477, 0.1877, 0.9387], ["Sc", 0.1627, 0.8006, 0.8844], ["B", 0.8105, 0.9902, 0.6298], ["O", 0.1186, 0.8568, 0.8447], ["N", 0.4095, 0.6879, 0.6294], ["O", 0.5471, 0.6051, 0.6775], ["Sc", 0.6797, 0.083, 0.7561], ["Sc", 0.7994, 0.0139, 0.7032], ["O", 0.4277, 0.4025, 0.8187], ["Sc", 0.1505, 0.6605, 0.9387], ["O", 0.9408, 0.9491, 0.7809], ["O", 0.4987, 0.171, 0.9163], ["N", 0.8803, 0.228, 0.9554], ["N", 0.3183, 0.8325, 0.9134], ["B", 0.8242, 0.4994, 0.9581], ["O", 0.8231, 0.5752, 0.6689], ["B", 0.4232, 0.5038, 0.8958], ["Sc", 0.7138, 0.5894, 0.7043], ["Sc", 0.2307, 0.5899, 0.716], ["O", 0.1795, 0.3095, 0.9684], ["O", 0.6217, 0.6541, 0.7335], ["O", 0.014, 0.476, 0.6323], ["Sc", 0.1437, 0.6367, 0.6601], ["O", 0.2921, 0.6421, 0.9648], ["Sc", 0.303, 0.4078, 0.7843], ["B", 0.702, 0.3692, 0.8481], ["O", 0.3571, 0.147, 0.863], ["B", 0.6332, 0.7492, 0.6802], ["O", 0.1863, 0.9218, 0.7471], ["O", 0.4307, 0.1413, 0.6769], ["B", 0.7727, 0.5306, 0.642], ["N", 0.2711, 0.8578, 0.8034], ["O", 0.5061, 0.0999, 0.7458], ["O", 0.4833, 0.4884, 0.96], ["Sc", 0.9487, 0.8084, 0.6523], ["O", 0.5804, 0.3843, 0.7144], ["N", 0.6362, 0.8287, 0.9542], ["Sc", 0.5708, 0.199, 0.7096], ["O", 0.6752, 0.7464, 0.7879], ["O", 0.6255, 0.8082, 0.8822], ["B", 0.376, 0.213, 0.6611], ["B", 0.5632, 0.6926, 0.8059], ["O", 0.1493, 0.1963, 0.8441], ["O", 0.9217, 0.9574, 0.6282], ["Sc", 0.3529, 0.4956, 0.6538], ["Sc", 0.293, 0.482, 0.9478], ["O", 0.9975, 0.9999, 0.9587], ["Sc", 0.0353, 0.3183, 0.653], ["O", 0.81, 0.6487, 0.6251], ["N", 0.1052, 0.3297, 0.8067], ["N", 0.6687, 0.8783, 0.6268], ["Sc", 0.8166, 0.1598, 0.8644], ["O", 0.1609, 0.8321, 0.9613], ["O", 0.4487, 0.9173, 0.8566], ["N", 0.0837, 0.422, 0.9266], ["O", 0.4291, 0.6278, 0.7937], ["N", 0.569, 0.7166, 0.8358], ["Sc", 0.3581, 0.9168, 0.7624], ["Sc", 0.0766, 0.8006, 0.7152], ["Sc", 0.4496, 0.3147, 0.9324], ["Sc", 0.1668, 0.4633, 0.8849], ["N", 0.8537, 0.1759, 0.7837], ["O", 0.7775, 0.803, 0.6814], ["O", 0.0852, 0.6336, 0.7024], ["N", 0.3325, 0.3014, 0.6732], ["Sc", 0.6585, 0.6444, 0.935], ["B", 0.5699, 0.9022, 0.9547], ["O", 0.4801, 0.942, 0.6287], ["Sc", 0.6752, 0.1729, 0.9354], ["N", 0.6913, 0.2472, 0.8527]]}, "structure_after_r2scan": {"lattice_angstrom": [[9.567, 5.524, 0.0], [-9.567, 5.524, 0.0], [0.0, 0.0, 47.5]], "sites_fractional": [["Ga", 0.0037, 0.4966, 0.5937], ["Ga", 0.1583, 0.8221, 0.595], ["Ga", 0.9939, 0.9954, 0.5898], ["Ga", 0.1665, 0.3312, 0.5898], ["Ga", 0.3402, 0.6676, 0.5922], ["Ga", 0.3319, 0.1629, 0.5938], ["Ga", 0.4983, 0.5031, 0.585], ["Ga", 0.6655, 0.8328, 0.5886], ["Ga", 0.4973, 0.9938, 0.5908], ["Ga", 0.6725, 0.3435, 0.5943], ["Ga", 0.8324, 0.6635, 0.5874], ["Ga", 0.833, 0.1647, 0.5896], ["N", 0.1688, 0.6628, 0.5788], ["N", 0.3292, 0.9959, 0.5793], ["N", 0.1662, 0.1616, 0.5786], ["N", 0.3307, 0.4979, 0.5758], ["N", 0.5006, 0.8342, 0.5748], ["N", 0.4997, 0.3328, 0.5794], ["N", 0.6659, 0.6664, 0.5756], ["N", 0.8333, 0.0001, 0.5749], ["N", 0.6646, 0.1702, 0.5801], ["N", 0.8385, 0.4981, 0.5773], ["N", 0.9996, 0.8322, 0.5771], ["N", 0.9992, 0.331, 0.5772], ["Ga", 0.1669, 0.6663, 0.5375], ["Ga", 0.3319, 0.9983, 0.5375], ["Ga", 0.1669, 0.1657, 0.5367], ["Ga", 0.3318, 0.5007, 0.5351], ["Ga", 0.4995, 0.8333, 0.5352], ["Ga", 0.4999, 0.3314, 0.5365], ["Ga", 0.6673, 0.6681, 0.5346], ["Ga", 0.8336, 0.0003, 0.535], ["Ga", 0.6659, 0.1669, 0.5372], ["Ga", 0.8348, 0.4987, 0.5364], ["Ga", 0.0016, 0.8341, 0.5362], ["Ga", 0.9998, 0.3339, 0.5363], ["N", 0.0, 0.5, 0.5225], ["N", 0.1667, 0.8333, 0.5225], ["N", 0.0, 0.0, 0.5225], ["N", 0.1667, 0.3333, 0.5225], ["N", 0.3333, 0.6667, 0.5225], ["N", 0.3333, 0.1667, 0.5225], ["N", 0.5, 0.5, 0.5225], ["N", 0.6667, 0.8333, 0.5225], ["N", 0.5, 0.0, 0.5225], ["N", 0.6667, 0.3333, 0.5225], ["N", 0.8333, 0.6667, 0.5225], ["N", 0.8333, 0.1667, 0.5225], ["Ga", 0.0, 0.5, 0.4813], ["Ga", 0.1667, 0.8333, 0.4813], ["Ga", 0.0, 0.0, 0.4813], ["Ga", 0.1667, 0.3333, 0.4813], ["Ga", 0.3333, 0.6667, 0.4813], ["Ga", 0.3333, 0.1667, 0.4813], ["Ga", 0.5, 0.5, 0.4813], ["Ga", 0.6667, 0.8333, 0.4813], ["Ga", 0.5, 0.0, 0.4813], ["Ga", 0.6667, 0.3333, 0.4813], ["Ga", 0.8333, 0.6667, 0.4813], ["Ga", 0.8333, 0.1667, 0.4813], ["N", 0.1667, 0.6667, 0.4679], ["N", 0.3333, 1.0, 0.4679], ["N", 0.1667, 0.1667, 0.4679], ["N", 0.3333, 0.5, 0.4679], ["N", 0.5, 0.8333, 0.4679], ["N", 0.5, 0.3333, 0.4679], ["N", 0.6667, 0.6667, 0.4679], ["N", 0.8333, 1.0, 0.4679], ["N", 0.6667, 0.1667, 0.4679], ["N", 0.8333, 0.5, 0.4679], ["N", 0.0, 0.8333, 0.4679], ["N", 1.0, 0.3333, 0.4679], ["Ga", 0.1667, 0.6667, 0.4267], ["Ga", 0.3333, 1.0, 0.4267], ["Ga", 0.1667, 0.1667, 0.4267], ["Ga", 0.3333, 0.5, 0.4267], ["Ga", 0.5, 0.8333, 0.4267], ["Ga", 0.5, 0.3333, 0.4267], ["Ga", 0.6667, 0.6667, 0.4267], ["Ga", 0.8333, 1.0, 0.4267], ["Ga", 0.6667, 0.1667, 0.4267], ["Ga", 0.8333, 0.5, 0.4267], ["Ga", 0.0, 0.8333, 0.4267], ["Ga", 1.0, 0.3333, 0.4267], ["N", 0.0, 0.5, 0.4132], ["N", 0.1667, 0.8333, 0.4132], ["N", 0.0, 0.0, 0.4132], ["N", 0.1667, 0.3333, 0.4132], ["N", 0.3333, 0.6667, 0.4132], ["N", 0.3333, 0.1667, 0.4132], ["N", 0.5, 0.5, 0.4132], ["N", 0.6667, 0.8333, 0.4132], ["N", 0.5, 0.0, 0.4132], ["N", 0.6667, 0.3333, 0.4132], ["N", 0.8333, 0.6667, 0.4132], ["N", 0.8333, 0.1667, 0.4132], ["Ga", 0.0, 0.5, 0.372], ["Ga", 0.1667, 0.8333, 0.372], ["Ga", 0.0, 0.0, 0.372], ["Ga", 0.1667, 0.3333, 0.372], ["Ga", 0.3333, 0.6667, 0.372], ["Ga", 0.3333, 0.1667, 0.372], ["Ga", 0.5, 0.5, 0.372], ["Ga", 0.6667, 0.8333, 0.372], ["Ga", 0.5, 0.0, 0.372], ["Ga", 0.6667, 0.3333, 0.372], ["Ga", 0.8333, 0.6667, 0.372], ["Ga", 0.8333, 0.1667, 0.372], ["N", 0.1667, 0.6667, 0.3585], ["N", 0.3333, 1.0, 0.3585], ["N", 0.1667, 0.1667, 0.3585], ["N", 0.3333, 0.5, 0.3585], ["N", 0.5, 0.8333, 0.3585], ["N", 0.5, 0.3333, 0.3585], ["N", 0.6667, 0.6667, 0.3585], ["N", 0.8333, 1.0, 0.3585], ["N", 0.6667, 0.1667, 0.3585], ["N", 0.8333, 0.5, 0.3585], ["N", 0.0, 0.8333, 0.3585], ["N", 1.0, 0.3333, 0.3585], ["H", 0.3333, 1.0, 0.337], ["H", 0.1667, 0.1667, 0.337], ["H", 0.3333, 0.5, 0.337], ["H", 0.5, 0.8333, 0.337], ["H", 0.6667, 0.6667, 0.337], ["H", 0.6667, 0.1667, 0.337], ["H", 0.8333, 0.5, 0.337], ["H", 0.0, 0.8333, 0.337], ["H", 1.0, 0.3333, 0.337], ["Ga", 0.9974, 0.5019, 0.0006], ["Ga", 0.1663, 0.8353, 0.0003], ["Ga", 0.0017, 0.0021, 0.9985], ["Ga", 0.1676, 0.3304, 0.0054], ["Ga", 0.3301, 0.6675, 0.0023], ["Ga", 0.3346, 0.167, 0.9995], ["Ga", 0.5008, 0.5008, 0.9998], ["Ga", 0.6654, 0.8335, 0.9983], ["Ga", 0.5043, 0.0022, 0.9994], ["Ga", 0.6674, 0.3367, 0.9997], ["Ga", 0.8326, 0.6663, 0.9985], ["Ga", 0.8427, 0.1791, 0.9955], ["N", 0.1628, 0.6683, 0.0143], ["N", 0.3366, 0.0, 0.0131], ["N", 0.168, 0.1606, 0.015], ["N", 0.3371, 0.5027, 0.0147], ["N", 0.5001, 0.8343, 0.0138], ["N", 0.5018, 0.3354, 0.0132], ["N", 0.6676, 0.6694, 0.0125], ["N", 0.8334, 0.0056, 0.0109], ["N", 0.6717, 0.1717, 0.0117], ["N", 0.8307, 0.5009, 0.0144], ["N", 0.9979, 0.8338, 0.0127], ["N", 0.0014, 0.3376, 0.0143], ["Ga", 0.1655, 0.6668, 0.055], ["Ga", 0.334, 0.9999, 0.0543], ["Ga", 0.1667, 0.1641, 0.0553], ["Ga", 0.3349, 0.501, 0.0554], ["Ga", 0.5006, 0.834, 0.0546], ["Ga", 0.5004, 0.3336, 0.0544], ["Ga", 0.6672, 0.6675, 0.054], ["Ga", 0.8335, 0.0015, 0.0531], ["Ga", 0.6681, 0.1677, 0.0537], ["Ga", 0.8327, 0.5003, 0.0548], ["Ga", 0.9993, 0.8333, 0.054], ["Ga", 0.9985, 0.3335, 0.0549], ["N", 0.0, 0.5, 0.0682], ["N", 0.1667, 0.8333, 0.0682], ["N", 0.0, 0.0, 0.0682], ["N", 0.1667, 0.3333, 0.0682], ["N", 0.3333, 0.6667, 0.0682], ["N", 0.3333, 0.1667, 0.0682], ["N", 0.5, 0.5, 0.0682], ["N", 0.6667, 0.8333, 0.0682], ["N", 0.5, 0.0, 0.0682], ["N", 0.6667, 0.3333, 0.0682], ["N", 0.8333, 0.6667, 0.0682], ["N", 0.8333, 0.1667, 0.0682], ["Ga", 0.0, 0.5, 0.1094], ["Ga", 0.1667, 0.8333, 0.1094], ["Ga", 0.0, 0.0, 0.1094], ["Ga", 0.1667, 0.3333, 0.1094], ["Ga", 0.3333, 0.6667, 0.1094], ["Ga", 0.3333, 0.1667, 0.1094], ["Ga", 0.5, 0.5, 0.1094], ["Ga", 0.6667, 0.8333, 0.1094], ["Ga", 0.5, 0.0, 0.1094], ["Ga", 0.6667, 0.3333, 0.1094], ["Ga", 0.8333, 0.6667, 0.1094], ["Ga", 0.8333, 0.1667, 0.1094], ["N", 0.1667, 0.6667, 0.1228], ["N", 0.3333, 1.0, 0.1228], ["N", 0.1667, 0.1667, 0.1228], ["N", 0.3333, 0.5, 0.1228], ["N", 0.5, 0.8333, 0.1228], ["N", 0.5, 0.3333, 0.1228], ["N", 0.6667, 0.6667, 0.1228], ["N", 0.8333, 1.0, 0.1228], ["N", 0.6667, 0.1667, 0.1228], ["N", 0.8333, 0.5, 0.1228], ["N", 0.0, 0.8333, 0.1228], ["N", 1.0, 0.3333, 0.1228], ["Ga", 0.1667, 0.6667, 0.164], ["Ga", 0.3333, 1.0, 0.164], ["Ga", 0.1667, 0.1667, 0.164], ["Ga", 0.3333, 0.5, 0.164], ["Ga", 0.5, 0.8333, 0.164], ["Ga", 0.5, 0.3333, 0.164], ["Ga", 0.6667, 0.6667, 0.164], ["Ga", 0.8333, 1.0, 0.164], ["Ga", 0.6667, 0.1667, 0.164], ["Ga", 0.8333, 0.5, 0.164], ["Ga", 0.0, 0.8333, 0.164], ["Ga", 1.0, 0.3333, 0.164], ["N", 0.0, 0.5, 0.1775], ["N", 0.1667, 0.8333, 0.1775], ["N", 0.0, 0.0, 0.1775], ["N", 0.1667, 0.3333, 0.1775], ["N", 0.3333, 0.6667, 0.1775], ["N", 0.3333, 0.1667, 0.1775], ["N", 0.5, 0.5, 0.1775], ["N", 0.6667, 0.8333, 0.1775], ["N", 0.5, 0.0, 0.1775], ["N", 0.6667, 0.3333, 0.1775], ["N", 0.8333, 0.6667, 0.1775], ["N", 0.8333, 0.1667, 0.1775], ["Ga", 0.0, 0.5, 0.2187], ["Ga", 0.1667, 0.8333, 0.2187], ["Ga", 0.0, 0.0, 0.2187], ["Ga", 0.1667, 0.3333, 0.2187], ["Ga", 0.3333, 0.6667, 0.2187], ["Ga", 0.3333, 0.1667, 0.2187], ["Ga", 0.5, 0.5, 0.2187], ["Ga", 0.6667, 0.8333, 0.2187], ["Ga", 0.5, 0.0, 0.2187], ["Ga", 0.6667, 0.3333, 0.2187], ["Ga", 0.8333, 0.6667, 0.2187], ["Ga", 0.8333, 0.1667, 0.2187], ["N", 0.1667, 0.6667, 0.2322], ["N", 0.3333, 1.0, 0.2322], ["N", 0.1667, 0.1667, 0.2322], ["N", 0.3333, 0.5, 0.2322], ["N", 0.5, 0.8333, 0.2322], ["N", 0.5, 0.3333, 0.2322], ["N", 0.6667, 0.6667, 0.2322], ["N", 0.8333, 1.0, 0.2322], ["N", 0.6667, 0.1667, 0.2322], ["N", 0.8333, 0.5, 0.2322], ["N", 0.0, 0.8333, 0.2322], ["N", 1.0, 0.3333, 0.2322], ["H", 0.3333, 1.0, 0.2537], ["H", 0.1667, 0.1667, 0.2537], ["H", 0.3333, 0.5, 0.2537], ["H", 0.5, 0.8333, 0.2537], ["H", 0.6667, 0.6667, 0.2537], ["H", 0.6667, 0.1667, 0.2537], ["H", 0.8333, 0.5, 0.2537], ["H", 0.0, 0.8333, 0.2537], ["H", 1.0, 0.3333, 0.2537], ["O", 0.9745, 0.9945, 0.7245], ["B", 0.6602, 0.8353, 0.8523], ["Sc", 0.2011, 0.1453, 0.8862], ["N", 0.1939, 0.4887, 0.6767], ["O", 0.6983, 0.3701, 0.9575], ["Sc", 0.4324, 0.8267, 0.8179], ["O", 0.6963, 0.3994, 0.6322], ["Sc", 0.3384, 0.9932, 0.9367], ["O", 0.7216, 0.9362, 0.743], ["O", 0.3737, 0.5813, 0.9096], ["O", 0.3181, 0.4829, 0.741], ["N", 0.5332, 0.9956, 0.9586], ["O", 0.7063, 0.4968, 0.8443], ["O", 0.0315, 0.3163, 0.8548], ["N", 0.5502, 0.5025, 0.9022], ["O", 0.1047, 0.9224, 0.6812], ["N", 0.8241, 0.6332, 0.9583], ["O", 0.2192, 0.6438, 0.87], ["B", 0.1042, 0.2839, 0.8349], ["O", 0.3449, 0.1454, 0.6329], ["Sc", 0.5157, 0.1066, 0.8742], ["O", 0.9706, 0.1512, 0.6804], ["O", 0.8889, 0.7031, 0.7285], ["Sc", 0.5425, 0.5299, 0.8515], ["Sc", 0.7953, 0.965, 0.8015], ["O", 0.2744, 0.2816, 0.9188], ["B", 0.5228, 0.8327, 0.6308], ["Sc", 0.311, 0.9474, 0.6534], ["B", 0.9817, 0.2616, 0.7952], ["N", 0.5777, 0.8417, 0.6876], ["O", 0.7266, 0.1507, 0.7139], ["N", 0.1248, 0.7986, 0.6341], ["Sc", 0.3273, 0.211, 0.8238], ["Sc", 0.5256, 0.7486, 0.7527], ["B", 0.1862, 0.8486, 0.8229], ["O", 0.2705, 0.2099, 0.784], ["Sc", 0.1303, 0.0632, 0.7575], ["Sc", 0.1202, 0.1115, 0.6936], ["O", 0.354, 0.7581, 0.7403], ["N", 0.5519, 0.9253, 0.7845], ["N", 0.9577, 0.4945, 0.9601], ["Sc", 0.8259, 0.822, 0.7495], ["O", 0.349, 0.4473, 0.8709], ["N", 0.7782, 0.9722, 0.8467], ["N", 0.7196, 0.1058, 0.8955], ["B", 0.9743, 0.3782, 0.9468], ["O", 0.0083, 0.1077, 0.8987], ["O", 0.1892, 0.3492, 0.6276], ["Sc", 0.4153, 0.7682, 0.8864], ["O", 0.0252, 0.6904, 0.9118], ["O", 0.8268, 0.8148, 0.9151], ["Sc", 0.3973, 0.3852, 0.7129], ["N", 0.3225, 0.8073, 0.681], ["Sc", 0.9947, 0.8343, 0.9347], ["O", 0.8581, 0.1365, 0.628], ["B", 0.449, 0.8252, 0.6849], ["O", 0.2427, 0.2055, 0.7263], ["O", 0.3719, 0.1655, 0.9621], ["Sc", 0.804, 0.9637, 0.8947], ["O", 0.1757, 0.974, 0.9079], ["Sc", 0.0501, 0.1844, 0.9387], ["Sc", 0.1632, 0.8004, 0.8839], ["B", 0.8139, 0.9934, 0.6301], ["O", 0.1146, 0.8483, 0.8439], ["N", 0.4209, 0.684, 0.6281], ["O", 0.5394, 0.5981, 0.6795], ["Sc", 0.6836, 0.0899, 0.7579], ["Sc", 0.7951, 0.0147, 0.7034], ["O", 0.4352, 0.4131, 0.8183], ["Sc", 0.153, 0.6609, 0.9385], ["O", 0.9503, 0.9578, 0.7814], ["O", 0.5081, 0.1718, 0.9151], ["N", 0.8852, 0.2292, 0.9552], ["N", 0.3209, 0.8317, 0.9129], ["B", 0.828, 0.5034, 0.9574], ["O", 0.832, 0.5791, 0.6685], ["B", 0.4257, 0.5018, 0.896], ["Sc", 0.7174, 0.5913, 0.7051], ["Sc", 0.2309, 0.5855, 0.7164], ["O", 0.1809, 0.3097, 0.9682], ["O", 0.631, 0.6626, 0.7335], ["O", 0.0058, 0.4698, 0.6323], ["Sc", 0.1228, 0.6249, 0.662], ["O", 0.2909, 0.637, 0.9646], ["Sc", 0.3111, 0.4128, 0.7828], ["B", 0.6973, 0.3776, 0.8457], ["O", 0.3642, 0.1494, 0.8612], ["B", 0.625, 0.7429, 0.6818], ["O", 0.1898, 0.9234, 0.7471], ["O", 0.4266, 0.1366, 0.6772], ["B", 0.7739, 0.5325, 0.6422], ["N", 0.2702, 0.8539, 0.8027], ["O", 0.5095, 0.1034, 0.7462], ["O", 0.4901, 0.4919, 0.9602], ["Sc", 0.9444, 0.8073, 0.653], ["O", 0.5832, 0.385, 0.714], ["N", 0.6275, 0.8149, 0.9574], ["Sc", 0.5707, 0.1981, 0.7097], ["O", 0.6838, 0.7545, 0.7868], ["O", 0.6176, 0.7943, 0.8803], ["B", 0.374, 0.2087, 0.6607], ["B", 0.5673, 0.6983, 0.8035], ["O", 0.1601, 0.2036, 0.8432], ["O", 0.9251, 0.9605, 0.6283], ["Sc", 0.3505, 0.4935, 0.6537], ["Sc", 0.2982, 0.4794, 0.9471], ["O", 0.0088, 0.0037, 0.9595], ["Sc", 0.0322, 0.3141, 0.653], ["O", 0.8038, 0.6493, 0.6254], ["N", 0.1139, 0.334, 0.8056], ["N", 0.6727, 0.8814, 0.6274], ["Sc", 0.8137, 0.1765, 0.8572], ["O", 0.1669, 0.8352, 0.961], ["O", 0.4557, 0.9188, 0.856], ["N", 0.0868, 0.4235, 0.9261], ["O", 0.4365, 0.6314, 0.7905], ["N", 0.5684, 0.7235, 0.833], ["Sc", 0.361, 0.9178, 0.7622], ["Sc", 0.0829, 0.7984, 0.7158], ["Sc", 0.4692, 0.3229, 0.9331], ["Sc", 0.1675, 0.4598, 0.8848], ["N", 0.8502, 0.1755, 0.7887], ["O", 0.77, 0.7986, 0.6819], ["O", 0.0776, 0.6214, 0.7046], ["N", 0.3321, 0.2996, 0.672], ["Sc", 0.6646, 0.6585, 0.9345], ["B", 0.5737, 0.8985, 0.9556], ["O", 0.4741, 0.9337, 0.6291], ["Sc", 0.6859, 0.172, 0.933], ["N", 0.6792, 0.2508, 0.8476]]}, "definitions": "The barrier for holes is the channel's valence edge less the insulator's, and that for electrons is the insulator's conduction edge less the channel's. By our own rule, the glass's valence edge passes over one filled level for every 20 anions, which in oxides usually puts it 0.2 to 0.7 eV under the highest, and with nitrogen can put it further. Its conduction edge passes over up to as many empty levels that are spread over fewer than ten atoms.", "run_times": ["r²SCAN and HSE06 on the channel's crystal (4 atoms): 11 s on 16 vCPUs (Intel Xeon).", "melt, quench and vibrations of the glass with PET-MAD, 6 runs (115 atoms): 2,608 to 4,365 s each on 4 vCPUs (AMD EPYC).", "r²SCAN relaxation of the glass in the DFT code, 6 runs (115 atoms): 144 to 782 s each on 16 vCPUs (AMD EPYC, Intel Xeon).", "levels of the glass in the DFT code, once with HSE06 and twice with dielectric-dependent PBE0, 6 runs (115 atoms): 249 to 501 s each on 16 vCPUs (AMD EPYC, Intel Xeon).", "melt and quench of the insulator on the channel with PET-MAD, 10 runs (298 atoms): 774 to 1,953 s each on 16 vCPUs (AMD EPYC, Intel Xeon).", "r²SCAN relaxation of the stack in the DFT code, 10 runs (388 atoms): 407 to 899 s each on 16 vCPUs (AMD EPYC, Intel Xeon)."]}